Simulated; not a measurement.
{"formula": "Ca4Hg3Sb", "space_group": "I4/mmm", "property": "orbital make-up of the electronic states", "method": {"name": "r²SCAN, with Löwdin's projections of the states", "program": "our DFT code", "known_error": "In our tests on 61 crystals, our DFT code and VASP agreed within 0.05 eV on a centre and 1 point on a share nine times in ten, but another choice of orbitals often changes a share by 10 to 60% of itself, and typically moves a centre by 0.1 eV, or by 0.3 for an early metal's d and 0.7 for a metal's p."}, "notes": ["Our DFT code projects the states on free atoms' orbitals, made orthogonal by Löwdin's method, and our own script averages over energy, so counts and shares are approximate.", "A shell's centre is the mean energy of the middle 80% of its filled states, over all its element's atoms, and its marks are the means around their 10% and 90% points. Its count includes its share of the bonds, so a formally empty shell has one too.", "Energies are from the Fermi level, and states are counted down to −17 eV. A shell may have gaps between its marks, so its centre is a mean and needn't be a level. Weight in a distant band can pull a mark far out, and the centre too.", "Densities of states are of both spins, and are converged to about 5%, except beside narrow peaks and in dips. Those at the Fermi level are averaged over about 0.1 eV, so beside a steep edge they take in its tail.", "The empty d shell of Ca is projected on for the shares, and not for the counts.", "The d shell of Ca is wide enough to take in part of the neighbours' states, so its weight at the Fermi level can be too high.", "These states are calculated without spin–orbit coupling, which would split Hg 5d and Sb 5p."], "caution": "Some of these results are doubtful; see the notes after them.", "values": {"filled_shells": {"Hg 5d": {"electrons_per_atom": 10.0, "centre_eV": -7.69, "lower_mark_eV": -7.9, "upper_mark_eV": -7.4}, "Sb 5s": {"electrons_per_atom": 1.8, "centre_eV": -9.46, "lower_mark_eV": -9.8, "upper_mark_eV": -6.7}, "Sb 5p": {"electrons_per_atom": 4.8, "centre_eV": -2.45, "lower_mark_eV": -4.1, "upper_mark_eV": -1.3}}, "states_at_the_fermi_level_per_eV_per_atom": 0.34, "mean_states_per_eV_per_atom_in_ranges_from_the_fermi_level": {"−1.5 to 0 eV": 0.42, "−0.3 to 0 eV": 0.33, "0 to 0.3 eV": 0.36, "0 to 1.5 eV": 0.48}, "shares_at_the_fermi_level_percent": {"Ca 3d": 48, "Sb 5p": 5, "Sb 5s": 2, "Hg 5d": 1, "the rest": 45}, "states_at_the_fermi_level_per_eV_per_atom_of_its_element": {"Ca 3d": 0.32, "Hg 5d": 0.009, "Sb 5s": 0.051, "Sb 5p": 0.13}}, "structure": {"cell": {"a": 5.296, "c": 15.489}, "sites": [["Ca", "8g", 0, 0.5, 0.1298], ["Hg", "2a", 0, 0, 0], ["Hg", "4e", 0, 0, 0.2428], ["Sb", "2b", 0, 0, 0.5]], "relaxed_in": "r²SCAN", "starting_structure": "a calculated one from the Alexandria database"}, "ground_state": {"method": "r²SCAN", "program": "our DFT code", "energy_above_hull_meV_per_atom": 24, "magnetic_order": "none"}, "notes_on_the_results": {"notes": ["Within 1.5 eV of the Fermi level the density of states, per eV and atom and averaged over about 0.1 eV, is highest (0.69) at the upper end of that range. Within 1.5 eV of the Fermi level it is lowest (0.26) at −1.25 eV.", "The rest of the states lies in shells that aren't named, such as most elements' outer s, or in no orbital, as between the atoms. At the Fermi level it is so large that the named shells are a poor description. Most metals' empty p shells aren't projected on, so their neighbours' counts and shares take in part of that weight."]}, "run_times": {"this_property": ["Our DFT code, r²SCAN single point with density of states, 2 runs (8 atoms, 7×7×7 k-mesh, 13×13×13 k-mesh for the density of states): 20 to 27 s each on 16 vCPUs (Intel Xeon).", "Of these, the runs added for the analysis of the shells (methods run: r²SCAN) used 5.3 vCPU-minutes.", "Of these, the runs added for the analysis of the Fermi level (methods run: r²SCAN) used 7.2 vCPU-minutes.", "A calculation may also rest on runs that weren't added for it."]}}